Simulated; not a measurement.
{"material": "amorphous Ge₂₇As₁₉Te₅₄", "nominal_atomic_percent": {"As": 19.0, "Ge": 27.0, "Te": 54.0}, "how_its_cells_were_made": "A learned potential (a NEP) cooled 6 melts of about 100 atoms (starting temperature 1200 K) at 0.7 K/ps, under 0.3 GPa, and another, PET-MAD, annealed them. VASP, in r²SCAN+rVV10 without spin, then relaxed each glass's atoms and volume at 0 K. The melts were cooled under a load, which was chosen to bring six trial glasses near their measured densities. So fast a quench leaves more disorder than a real glass has, and the composition may really crystallise or unmix.", "cells": 6, "density": {"method": "The volume that VASP's r²SCAN+rVV10 gave after the learned potential's quench.", "known_error": "It was about 4% under the measured density in 32 chalcogenide glasses and films.", "g_per_cm3": 5.29}, "thermal_conductivity": {"method": "Calculated by the harmonic theory of Allen and Feldman, in r²SCAN+rVV10 without spin, by our plane-wave PAW DFT code. That relaxed each cell's atoms again at its volume, to 0.003 eV/Å, and found its force constants by perturbation theory, at 300 eV and Γ. They were interpolated to 4×4×4 wavevectors, with the long-ranged forces of the Born charges. Those forces are left out in cells 2 and 3, where the filled and empty levels at that k-point, which may be a defect's, lie within 0.5 eV, and the levels there are smeared by 0.05 eV. A mode's diffusivity sums its couplings to the others by the heat flux, and we gave that sum's delta function a Gaussian's standard deviation of 0.31 to 0.33 meV, which is four spacings of the lower half of the modes. The modes have Bose–Einstein statistics, and the structure is frozen at every temperature. Anharmonicity, the long free paths of sound waves, any electrons' heat and a film's interfaces are left out.", "known_error": "It usually reads low, and it failed its check on changes. For about 35 chalcogenide glasses and films at room temperature, it gave a median of about 0.75 of the measured value, and 0.6 to 1.15 for eight in ten. Most bulk selenides read about 0.7, as did Ge₂Sb₂Te₅, the best-measured film, while one laboratory's films and two Te-rich glasses mostly read high. It followed the changes among bulk Ge–Ga–Se glasses, but among like tellurides it did worse than assuming none. Other temperatures are unchecked, and many such glasses soften or crystallise below 600 K.", "numerical_tests": "In tests on about ten chalcogenide cells, another k-point moved the value at 300 K by up to 4%, and the recommended 500 eV by about 1% at most. Leaving out the Born charges' forces lowered it by 2 to 6%. VASP's force constants, with our own sum, gave 7% more in one cell. Twice the atoms moved GeSe₂'s by −1 ± 3%.", "cautions": ["Some of these results are doubtful; see the notes after them."], "at_300_k_w_per_m_k": 0.134, "its_standard_error_over_the_cells": 0.004, "by_cell_at_300_k_w_per_m_k": {"1": 0.144, "2": 0.12, "3": 0.139, "4": 0.13, "5": 0.145, "6": 0.129}, "thermal_diffusivity_at_300_k_mm2_per_s": 0.109, "by_temperature_w_per_m_k": {"100 K": 0.125, "150 K": 0.131, "200 K": 0.133, "250 K": 0.134, "300 K": 0.134, "400 K": 0.135, "500 K": 0.135, "600 K": 0.135}, "notes_on_the_results": {"cautions": ["In cell 3, some interpolated modes away from Γ are imaginary, and are left out."]}}, "minimum_thermal_conductivity": {"method": "Cahill and Pohl's formula, for comparison, with the speeds of sound from Voigt's averages of VASP's r²SCAN+rVV10 elastic constants. For those a learned potential proposed how the ions follow a strain.", "known_error": "It reads high. For about 35 chalcogenides, the value at 300 K was a median 1.3 times the measured one, and 1.1 to 2.1 for eight in ten. Such cells' Young's moduli average about 14% under the measured ones, so the speeds are probably a little low.", "longitudinal_and_transverse_speeds_km_per_s": [2.34, 1.28], "at_300_k_w_per_m_k": 0.27, "at_high_temperature_w_per_m_k": 0.27}, "thermodynamics": {"method": "Our harmonic sums over the same r²SCAN+rVV10 modes of our DFT code, at constant volume.", "known_error": "They weren't checked against measurements. They leave out anharmonicity, expansion, the glass transition and the configurational entropy.", "heat_capacity_j_per_g_k": {"100 K": 0.186, "150 K": 0.212, "200 K": 0.224, "250 K": 0.231, "300 K": 0.234, "400 K": 0.238, "500 K": 0.24, "600 K": 0.241}, "vibrational_entropy_at_300_k_j_per_k_and_mole_of_atoms": 45.2, "zero_point_energy_mev_per_atom": 22.0}, "vibrations": {"method": "Our sums over the same harmonic r²SCAN+rVV10 modes and Allen–Feldman diffusivities of our DFT code, with the cells pooled. A participation ratio is 1 where all atoms share a mode's energy equally.", "known_error": "They weren't checked against measurements. In four cells of various glasses, VASP's wavenumbers agreed within about 5 cm⁻¹ (root mean square). So small a cell describes the lowest band poorly, and overstates a localised mode's participation ratio.", "columns": ["per cent of the modes", "their mean diffusivity in mm²/s", "per cent of the conductivity at 300 K", "their mean participation ratio at Γ", "per cent of the infrared intensity at Γ, by the Born charges of cells 1, 4, 5 and 6"], "by_wavenumber_per_cm": {"0 to 20": [2.7, 0.478, 12.1, 0.36, 0.6], "20 to 40": [10.7, 0.266, 27.2, 0.41, 3.0], "40 to 60": [14.0, 0.189, 25.3, 0.44, 5.8], "60 to 80": [14.0, 0.136, 18.1, 0.45, 8.6], "80 to 100": [9.7, 0.084, 7.7, 0.35, 7.7], "100 to 120": [5.4, 0.04, 2.0, 0.19, 8.8], "120 to 140": [5.8, 0.028, 1.5, 0.15, 11.8], "140 to 160": [4.8, 0.025, 1.1, 0.11, 8.8], "160 to 180": [5.9, 0.019, 1.0, 0.1, 8.9], "180 to 200": [7.5, 0.021, 1.4, 0.11, 13.0], "200 to 220": [8.0, 0.021, 1.4, 0.13, 11.0], "220 to 240": [6.5, 0.015, 0.8, 0.1, 7.5], "240 to 260": [3.7, 0.008, 0.3, 0.06, 3.3], "260 to 280": [1.2, 0.003, 0.0, 0.03, 0.9], "280 to 300": [0.1, 0.001, 0.0, 0.02, 0.5]}}, "dielectric_response": {"method": "Perturbation theory in r²SCAN+rVV10 by our DFT code, on one shifted k-point, with the ions' part from the harmonic modes at Γ. One soft mode can dominate that part in a cell, so these are medians over cells 1, 4, 5 and 6.", "known_error": "These weren't checked against measurements, and defect levels in a quenched cell's gap can inflate them. In 99 chalcogenide cells the electronic constant was a median 6% above that of a method in VASP, and the static one 9%. In cells 1, 4, 5 and 6, the program warned that the k-points may be too few for this response.", "electronic_dielectric_constant": 16.6, "static_dielectric_constant": 26.0, "mean_born_charges_e": {"As": 0.52, "Ge": 2.01, "Te": -1.16}}, "run_times": ["r²SCAN+rVV10 relaxation, perturbation theory with a field and Allen–Feldman sums in our DFT code, 4 runs (96 to 104 atoms): 1,043 to 3,310 s each on 16 vCPUs (AMD EPYC).", "r²SCAN+rVV10 relaxation, perturbation theory and Allen–Feldman sums in our DFT code, 2 runs (96 to 104 atoms): 896 to 3,414 s each on 16 vCPUs (AMD EPYC)."]}